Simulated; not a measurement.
{"formula": "In2AlAs3", "space_group": "I-4m2", "property": "quasiparticle band gap", "method": {"name": "G₀W₀ from r²SCAN, without phonons or spin–orbit coupling, but for the values that name the coupling", "program": "dft", "known_error": "In our tests on 16 semiconductors with heavy atoms, none an oxide, G₀W₀ from r²SCAN missed the measured band gap by 0.2 eV on average without spin–orbit coupling, and by 0.13 with it."}, "notes": ["For the gap with spin–orbit coupling, each band edge is moved as the coupling moves it in r²SCAN.", "The DFT code gives the quasiparticle levels, and our own scripts extrapolate them in plane waves and k-points and interpolate them onto a denser mesh of k-points."], "values": {"band_gap_eV": 1.22, "gap_type": "direct", "valence_top_at": "Γ", "conduction_bottom_at": "Γ", "least_direct_gap_eV": 1.22, "numerical_error_eV": 0.06, "quasiparticle_weight_at_valence_top": 0.77, "quasiparticle_weight_at_conduction_bottom": 0.79, "gap_between_the_same_states_in_r²SCAN_eV": 0.85, "gap_between_the_same_states_with_bare_exchange_eV": 5.6, "band_gap_with_spin_orbit_eV": 1.12, "least_direct_gap_with_spin_orbit_eV": 1.12}, "structure": {"cell": {"a": 4.196, "c": 17.837}, "sites": [["In", "4e", 0, 0, 0.3374], ["Al", "2a", 0, 0, 0], ["As", "2c", 0, 0.5, 0.25], ["As", "4f", 0, 0.5, 0.5742]], "relaxed_in": "r²SCAN+rVV10", "starting_structure": "a calculated one, made by putting other elements into a structure from the Materials Project or the Crystallography Open Database and relaxing it with the learned potential PET-OMat"}, "ground_state": {"method": "r²SCAN+rVV10", "program": "dft", "energy_above_hull_meV_per_atom": 13, "band_gap_eV": 0.83, "magnetic_order": "none"}, "notes_on_the_results": {"notes": ["G₀W₀ starts from r²SCAN without rVV10, whose gap on this structure is 0.85 eV.", "On 147 k-points, with the screening and the empty bands cut off at 100 eV, G₀W₀'s gap is an unconverged 1.25 eV. Extrapolating the mesh, from 72 and 147 points, changes that by +0.03 eV. Extrapolating the basis, by runs with harder PAW files and cutoffs of up to 260 eV on a coarser mesh, and by a remainder that is fitted to higher cutoffs in small cells, changes it by −0.06 eV. The numerical error is about ±0.06 eV, mostly from the basis."]}, "run_times": {"this_property": ["G₀W₀@r²SCAN quasiparticle energies with their ground state, 5 runs (6 atoms): from 6 s (9 k-points, 393 bands, 100 eV screening cutoff) to 27 s (72 k-points, 393 bands, 100 eV screening cutoff) on 4 vCPUs (AMD EPYC), summing to 81 s.", "G₀W₀@r²SCAN quasiparticle energies with their ground state, 2 runs (6 atoms): 26 s (9 k-points, 1,544 bands, 260 eV screening cutoff) and 29 s (147 k-points, 393 bands, 100 eV screening cutoff) on 16 vCPUs (AMD EPYC).", "r²SCAN+rVV10 single point with band energies, 2 runs (6 atoms, 144 k-points): 6 s (bands at 19 k-points) and 20 s (bands at 10 k-points) on 4 vCPUs (Intel Xeon).", "r²SCAN single point, 2 runs (6 atoms): 9 s (243 k-points) and 10 s (64 k-points) on 4 vCPUs (AMD EPYC).", "r²SCAN single point with band energies, 2 runs (6 atoms, 144 k-points): 7 s (bands at 3 k-points) and 16 s (bands at 87 k-points) on 4 vCPUs (AMD EPYC).", "r²SCAN+SOC single point with band energies (6 atoms, 100 k-points, with a search for the band edges over many further k-points): 43 s on 4 vCPUs (Intel Xeon Platinum 8124M).", "Together these used 27 vCPU-minutes."]}}